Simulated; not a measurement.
{"property": "binding energies and charge levels of a defect pair", "host": "zinc-blende ZnTe", "formula": "ZnTe", "space_group": "F-43m", "defect": "Cl on a site of Te next to P on a site of Te", "symbol": "Cl_Te–P_Te", "method": "The defects' values and the gaps are calculated by DFT, and not measured. The main ones are the hybrid HSE06's, with r²SCAN's beside them where those were obtained. The program is the DFT code (and for some runs version 0.2.0), a plane-wave PAW code, at 420 eV, with one mean-value k-point in each supercell. In every functional the cell is held at r²SCAN's lattice, and the host's sites and the distances between them are r²SCAN's. At each charge r²SCAN relaxed many starts in the small cell (sites, bonds made or broken, spins and random moves), and the best of those in the main cell. HSE06 then relaxed the best few at the charges that might be stable, with further starts where a carrier might settle on one atom. Charged cells have Kumagai and Oba's correction (Phys. Rev. B 89, 195205), by our own code, with the static permittivity. Band edges are the perfect crystal's in the same functional, a hybrid's from a coarse mesh plus r²SCAN's change to a fine one, and they aren't shifted to the measured gap. As a check of the size, r²SCAN's lowest structures were relaxed again in the large cell. There is no spin–orbit coupling, dispersion term or vibrational energy. Each run's spin is collinear and fixed. Open shells with no net spin were tried only on dangling bonds in a covalent crystal, or where some moments had turned over by themselves. Holes on separate anions were mostly tried only with parallel spins, so their net spin is undecided.", "known_error": "Against 60 measured levels of pairs, most of them in Si and none a deep one in an oxide, this method's HSE06 missed by 0.09 eV on average and by at most 0.42, so close levels or spins may be in the wrong order, and 14 of the 60 came out metastable or at or beyond a band's edge. Against 18 measured binding energies HSE06 missed by 0.21 eV on average and by at most 0.74, nearly always binding too strongly. Other functionals' values weren't checked against measurements. Levels in wide-gap oxides and nitrides are probably less sure, since they move with the share of exact exchange. The large cell moved about 95% of r²SCAN's levels and bindings by 0.09 eV or less, though it tends to move a layered host's further. Searching 61 defects again, with three times the random moves, found a lower state in HSE06 for 5 of them, by 0.2 to 0.5 eV, and at 7 of 183 stable charges.", "definitions": "The two parts are nearest neighbours of their kinds of site, and an interstitial lies beside its partner or on an atom beside it. A binding energy is the separate parts' energy less the pair's, so it's positive where they attract. At a fixed charge the parts share it in the cheapest way that their counted states allow, which may leave a hole (h⁺) or an electron (e⁻) to the crystal. At a given Fermi level each has its own stable charge, and electrons come and go at that level. A neutral defect is the lowest of its neutral state and its charged ones with their carriers given to the crystal, at the band's edge or self-trapped. Each charge has the lowest sites, shape and spin that were found for it, so a level may join states on unlike sites. Levels are thermodynamic. Stable charges, structures and unlabelled values are HSE06's. A level at or just beyond an edge is of a localised state, and may lie inside the real gap, above all where HSE06's is too narrow. Another functional's values are for the same charges, from its own valence band, and may lie outside its own gap. They're left out where no such state was obtained in it, or its lowest isn't counted. A state isn't counted if a carrier has over 30% of its weight spread on the far half of the atoms, so shallow, hydrogen-like levels are missing, and such a donor or acceptor shows as charged across the gap. Nor is one in which the host breaks down at an extreme charge, by joining its anions with more holes than the parts bring or by further atoms leaving their sites, though most that have a milder charge's shape do count, as do most pairs with v_O at +2. Such states weren't searched in full. A state's energy is its cell's less the perfect cell's, with its electrons exchanged at the valence band's top and no reservoir for its atoms. Its nearest atoms are in Å from its middle. An atom's moment is the spin in its share of the cell, which can be a neighbour's dangling bond's. A small v is a vacancy.", "notes_with_values_in_HSE06_unless_they_name_another_method": ["Some of these results are doubtful; see the notes after them."], "band_gap_eV": {"HSE06": 2.24, "r2SCAN": 1.79}, "binding_energies": {"at_fixed_charge": [{"reaction": "Cl_Te(+1) + P_Te(-1) → Cl_Te–P_Te(0)", "binding_eV": {"HSE06": 0.43, "r2SCAN": 0.42, "r2SCAN_in_the_large_cell": 0.41}}, {"reaction": "Cl_Te(-1) + P_Te(-1) → Cl_Te–P_Te(-2)", "binding_eV": {"HSE06": -0.12, "r2SCAN": -0.12, "r2SCAN_in_the_large_cell": -0.12}}], "by_fermi_level_in_HSE06": [{"fermi_level": "the valence band's top", "reaction": "Cl_Te(+1) + P_Te(-1) → Cl_Te–P_Te(0)", "binding_eV": {"HSE06": 0.43}}, {"fermi_level": "mid-gap", "reaction": "Cl_Te(+1) + P_Te(-1) → Cl_Te–P_Te(0)", "binding_eV": {"HSE06": 0.43}}, {"fermi_level": "the conduction band's bottom", "reaction": "Cl_Te(-1) + P_Te(-1) → Cl_Te–P_Te(-2)", "binding_eV": {"HSE06": -0.12}}], "between_neutral_defects_in_HSE06": {"binding_eV": {"HSE06": 2.66}, "with_their_carriers_in_the_crystal": ["Cl_Te(+1)", "P_Te(-1)"]}, "further_apart_in_r2SCAN": {"charge": 0, "about": "Some pairings beyond nearest neighbours, on the nearest pair's kinds of site, each relaxed once at its spin, with no search. A negative energy means that it's bound more strongly.", "pairings": [{"sites_apart_Å": 6.11, "energy_above_the_nearest_pair_eV": {"r2SCAN": 0.14}}]}}, "stable_charges_in_HSE06": [0, -2], "charge_transition_levels": [{"transition": "(0/-2)", "above_valence_band_eV": {"HSE06": 2.07, "r2SCAN": 1.71, "r2SCAN_in_the_large_cell": 1.71}, "below_conduction_band_in_HSE06_eV": 0.16}], "levels_of_metastable_charges_between": [{"transition": "(-1/-2)", "above_valence_band_eV": {"HSE06": 1.53, "r2SCAN": 1.18}, "below_conduction_band_in_HSE06_eV": 0.7}], "parts_alone": {"Cl_Te": {"stable_charges_in_HSE06": [1, -1], "charge_transition_levels": [{"transition": "(+1/-1)", "above_valence_band_eV": {"HSE06": 1.8, "r2SCAN": 1.45, "r2SCAN_in_the_large_cell": 1.44}, "below_conduction_band_in_HSE06_eV": 0.44}], "levels_of_metastable_charges_between": [{"transition": "(0/-1)", "above_valence_band_eV": {"HSE06": 1.27, "r2SCAN": 0.93, "r2SCAN_in_the_large_cell": 0.92}, "below_conduction_band_in_HSE06_eV": 0.96}]}, "P_Te": {"stable_charges_in_HSE06": [-1], "charge_transition_levels": []}}, "states": [{"method": "HSE06", "charge": 2, "stable_for_fermi_levels_eV": null, "net_spin_μB": 0, "structure": "One P lies between the sites, with 3 Zn at 2.34 to 2.41 Å and 1 Te at 2.55 Å. One Cl lies 0.31 Å from a 4-fold site of Te, with 3 Zn at 2.46 to 2.62 Å. A 4-fold site of Te is empty, 1.04 Å from the P and 4.54 Å from the Cl. Those two atoms are 3.84 Å apart. Of the host's other atoms, these have drawn apart: Zn–Te from 2.65 to 4.12 Å.", "energy_eV": {"HSE06": 12133.341}, "of_which_Kumagai_Oba_correction_eV": 0.233}, {"method": "HSE06", "charge": 0, "stable_for_fermi_levels_eV": [0.0, 2.07], "net_spin_μB": 0, "structure": "One Cl lies 0.31 Å from a 4-fold site of Te, with 3 Zn at 2.55 to 2.60 Å. One P lies on a 4-fold site of Te, with 4 Zn at 2.28 to 2.34 Å. Those two atoms are 4.64 Å apart.", "energy_eV": {"HSE06": 12132.76}, "of_which_Kumagai_Oba_correction_eV": 0, "nearest_atoms": ["Cl -1.64 -0.08 1.64", "P 1.64 0.08 -1.64", "Zn 0.52 1.71 -0.52", "Zn 2.98 -1.23 -0.25", "Zn 0.25 -1.23 -2.98", "Zn 2.99 1.44 -2.99", "Zn -3.01 1.57 3.01", "Zn -3.02 -1.48 -0.05", "Zn 0.06 -1.48 3.02"]}, {"method": "HSE06", "charge": -1, "stable_for_fermi_levels_eV": null, "net_spin_μB": 1, "structure": "One Cl lies 0.64 Å from a 4-fold site of Te, with 4 Zn at 2.47 to 3.07 Å. One P lies on a 4-fold site of Te, with 4 Zn at 2.30 to 2.33 Å. Those two atoms are 3.90 Å apart. Its largest moments, in μB, are 0.45 on Zn.", "energy_eV": {"HSE06": 12135.374}, "of_which_Kumagai_Oba_correction_eV": 0.165}, {"method": "HSE06", "charge": -2, "stable_for_fermi_levels_eV": [2.07, 2.24], "net_spin_μB": 0, "structure": "One Zn lies between the sites, with 1 Zn at 2.42 Å, 2 Te at 2.78 to 2.79 Å and 1 Cl at 2.85 Å. One Cl lies 0.97 Å from a 4-fold site of Te, with 3 Zn at 2.36 to 2.85 Å. One P lies on a 4-fold site of Te, with 4 Zn at 2.31 to 2.33 Å. A 4-fold site of Zn is empty, 1.51 Å from the Zn, 3.11 Å from the Cl and 6.72 Å from the P.", "energy_eV": {"HSE06": 12136.905}, "of_which_Kumagai_Oba_correction_eV": 0.538, "nearest_atoms": ["Zn -2.04 -0.06 0.71", "Cl 0.77 -0.35 0.40", "P 2.96 -0.56 -2.86", "Zn 1.79 0.86 -1.47", "Zn 4.28 0.79 -4.21", "Zn 4.29 -1.90 -1.50", "Zn 1.49 -1.89 -4.10", "Zn 1.61 -2.07 1.78", "Zn -1.93 -1.77 -1.00", "Te -0.25 2.36 3.14", "Te -3.18 2.43 0.21", "Te -3.19 -0.56 3.20", "Zn -4.75 1.03 -1.37", "Zn -4.76 -2.14 1.80", "Te 2.96 2.56 0.22", "Te 2.99 -0.50 3.36"], "next_state_found": {"method": "HSE06", "higher_by_eV": {"HSE06": 0.07}, "net_spin_μB": 0, "structure": "One Zn lies between the sites, with 1 Zn at 2.41 Å, 2 Te at 2.76 to 2.77 Å and 1 Cl at 2.87 Å. One Cl lies 0.93 Å from a 4-fold site of Te, with 3 Zn at 2.35 to 2.87 Å. One P lies on a 4-fold site of Te, with 4 Zn at 2.30 to 2.34 Å. A 4-fold site of Zn is empty, 1.43 Å from the Zn, 3.13 Å from the Cl and 5.15 Å from the P."}}], "search": {"charges_tried": [-4, -3, -2, -1, 0, 1, 2, 3, 4], "r2SCAN_relaxations_in_the_small_cell": 355, "r2SCAN_relaxations_in_the_main_cell": 41, "HSE06_relaxations": 16}, "host_crystal": {"lattice": "relaxed in r²SCAN", "primitive_cell_Å": ["3.0569 -3.0569 0.0000", "-3.0569 0.0000 -3.0569", "3.0569 3.0569 0.0000"], "atoms_Å": ["Zn 0.0000 0.0000 0.0000", "Te 1.5284 -1.5284 -1.5284"], "static_permittivity_in_r2SCAN_xx_yy_zz": [10.5, 10.5, 10.5], "supercells": {"small": {"atoms": 64, "nearest_image_Å": 12.2}, "main": {"atoms": 216, "nearest_image_Å": 18.3, "matrix": [[-3, -6, -3], [-3, 0, 3], [-3, 0, -3]], "k_point": [0.23, -0.23, -0.25]}, "large": {"atoms": 384, "nearest_image_Å": 24.5}}}, "notes_on_the_results": {"notes_with_values_in_HSE06_unless_they_name_another_method": ["Cl_Te–P_Te(-2) has more of the host's atoms off their sites than at 0, so its further carriers may be held by the rearranged host as much as by the defect.", "For Cl_Te–P_Te(+1), 1 of 3 relaxations in HSE06 gave no result, so a lower state may be missing.", "Cl_Te(-1) has more of the host's atoms off their sites than at +1, so its further carriers may be held by the rearranged host as much as by the defect.", "For P_Te(0), 1 of 5 relaxations in HSE06 gave no result, so a lower state may be missing."]}, "run_times": ["search of many r²SCAN relaxations, four at a time, in the small cell, 13 runs (64 atoms): 688 to 3,383 s each on 16 vCPUs (AMD EPYC, Intel Xeon).", "r²SCAN relaxation, in the main cell, 42 runs: 6 to 24 s each on one H100.", "HSE06 band edges, in the primitive cell (2 atoms): 12 s on 32 vCPUs (AMD EPYC).", "r²SCAN band edges, in the primitive cell, 2 runs (2 atoms): 6 to 27 s each on 32 vCPUs (AMD EPYC).", "HSE06 relaxation, in the main cell, 16 runs: 19 to 8,239 s each on one H100.", "r²SCAN relaxation, in the main cell: 923 s on 16 vCPUs (AMD EPYC).", "HSE06 relaxation, in the main cell, which ended unfinished: 223 s on 16 vCPUs (AMD EPYC).", "HSE06 run in the DFT code that was repeated with more memory, which ended unfinished: 4,460 s on 60 vCPUs (Intel Xeon).", "r²SCAN relaxation, in the large cell, 3 runs: 12 to 26 s each on one H100."]}